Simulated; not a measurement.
{"formula": "Ni4Be3Si", "space_group": "R-3m", "property": "relaxed structure and formation energy", "method": {"name": "r²SCAN", "program": "dft", "known_error": "On alloys and other crystals with few anions or none in our tests, it missed measured formation enthalpies by 0.05 eV per atom and volumes by 1.5% on average. Its competing phases and elements may have used any of our builds. Put on one zero, their energies agreed within 0.13 meV per atom in nine of ten, but about one magnetic run in fifty ended in another state."}, "notes": ["A learned potential took the relaxation's first steps, and DFT finished it. No distortion of lower symmetry was looked for, except any that an order of spins or orbitals brings, so the crystal may be unstable against one.", "The hull is built from a list of measured and predicted phases of these elements, in the same method. Most of those were relaxed by a learned potential and then loosely by DFT, which in a few left the potential's cell as it was.", "In our tests the cohesive energies of 22 transition metals missed by 0.4 eV per atom on average, and a compound carries its elements' errors in proportion.", "The states at the Fermi level are averaged over about 0.1 eV.", "A label such as Ni1 counts that element's sites, in the structure's order.", "The formation energy is relative to ferromagnetic fcc Ni, hcp Be and diamond Si.", "Our list of phases has no other structure of this formula, so none was compared."], "structure": {"cell": {"a": 3.744, "c": 18.34}, "sites": [["Ni", "6c", 0, 0, 0.1228], ["Ni", "6c", 0, 0, 0.3738], ["Be", "3a", 0, 0, 0], ["Be", "6c", 0, 0, 0.2516], ["Si", "3b", 0, 0, 0.5]], "relaxed_in": "r²SCAN", "before_relaxation": {"source": "a calculated one from the Alexandria database", "space_group": "R-3m", "cell": {"a": 3.779, "c": 18.495}, "sites": [["Ni", "6c", 0, 0, 0.123], ["Ni", "6c", 0, 0, 0.3738], ["Be", "3a", 0, 0, 0], ["Be", "6c", 0, 0, 0.2521], ["Si", "3b", 0, 0, 0.5]]}}, "values": {"formation_energy_eV_per_atom": -0.484, "energy_above_hull_meV_per_atom": 8, "cohesive_energy_eV_per_atom": 4.82, "band_gap_eV": 0.0, "states_at_fermi_level_per_eV_per_atom": 0.52, "unenhanced_sommerfeld_coefficient_mJ_per_K2_per_mol_of_atoms": 1.23, "density_g_per_cm3": 6.49, "volume_Å3_per_atom": 9.28, "magnetic_order": "none", "dimensions_of_bonding": 3, "is_polar": false, "nearest_neighbours_Å": {"Ni–Be": 2.24, "Ni–Si": 2.31}, "neighbours": {"Ni1": "5 Be (1 at 2.25, 3 at 2.29 and 1 at 2.36 Å), 3 Si at 2.31 Å and 6 Ni (3 at 2.64 and 3 at 2.70 Å)", "Ni2": "7 Be (1 at 2.24 and 6 at 2.29 Å), 1 Si at 2.32 Å and 6 Ni (3 at 2.62 and 3 at 2.64 Å)", "Be1": "8 Ni (2 at 2.25 and 6 at 2.29 Å) and 6 Be at 2.63 Å", "Be2": "8 Ni (1 at 2.24, 6 at 2.29 and 1 at 2.36 Å), 3 Be at 2.63 Å and 3 Si at 2.66 Å", "Si": "8 Ni (6 at 2.31 and 2 at 2.32 Å) and 6 Be at 2.66 Å"}, "shortest_distances_of_other_pairs_Å": {"Si–Si": 3.74}, "lowest_mixture_of_other_formulas": [{"formula": "NiBe", "space_group": "Pm-3m", "share_of_atoms": 0.5, "formation_energy_eV_per_atom": -0.462, "structure_is_from": "the Materials Project"}, {"formula": "Ni2BeSi", "space_group": "Fm-3m", "share_of_atoms": 0.5, "formation_energy_eV_per_atom": -0.521, "structure_is_from": "the Materials Project"}], "energy_above_that_mixture_meV_per_atom": 8}, "notes_on_the_results": {"notes": ["The relaxed crystal is itself among the listed phases, one from Alexandria.", "No lower state came from starting with parallel or opposed spins. The first, coarse run had moments, which died in the relaxation."]}, "run_times": {"relaxation_and_ground_state": ["The learned potential PET-OMat, first guess at the structure, which DFT may not use (8 atoms): 14 s on 4 vCPUs (AMD EPYC).", "r²SCAN single point, 12 runs: from 3 s (8 atoms, 512 k-points, light settings) to 18 s (16 atoms, 256 k-points, spin-polarised, light settings) on 4 vCPUs (Intel Xeon), summing to 1.9 min.", "r²SCAN relaxation, 2 runs (8 atoms, 500 k-points, spin-polarised, 7 steps): 14 to 19 s each on 4 vCPUs (Intel Xeon).", "r²SCAN single point with band energies (8 atoms, 784 k-points, bands at 300 k-points): 17 s on 4 vCPUs (Intel Xeon 6975P-C).", "Together these used 12 vCPU-minutes."]}}